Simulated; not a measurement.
{"fragment": "CH3C(O)CHC(CH2)O", "formula": "C5H6O2", "face": "Ru(0001)", "about": "Part of a network of reactions for the thermal atomic layer deposition of Ru on itself. The slab was cut from the crystal at rev-vdW-DF2's lattice (a = 2.711, c = 4.276 Å), and is 6.4 Å thick, with its lowest 50% of atoms held. In rev-vdW-DF2's tests of this slab with Cl, CO and an adatom, a finer k-mesh than the energies' moved an energy of adsorption by up to 0.01 eV (0.5%), a wider cell (where the site was the same) by 0.01 eV (0.6%), and more held layers by 0.07 eV (3.3%), where the percentages are of those energies' mean size.", "method": "Plane-wave PAW DFT. rev-vdW-DF2 made the structures and vibrations, from starts that learned potentials proposed, and r²SCAN+rVV10, optB88-vdW and RPBE are single points on those structures. optB88-vdW is close kin to rev-vdW-DF2, so their agreement shows little, and RPBE has no dispersion, so it binds large fragments too weakly. A star marks what is adsorbed. Each fragment is alone in its cell on a clean face, where a film that grows is crowded and rough. Energies are electronic, with no zero-point energy unless they say so. The slab is Ru64, with its lowest 32 atoms held, in a cell of 1.02 nm² by 25 Å, with a dipole correction. Its k-mesh is 2×2 shifted for structures and 3×3 shifted for energies, which are extrapolated from a Gaussian smearing of 0.2 eV. Each energy had a search for lower electronic states. rev-vdW-DF2's also tested for a magnet, and the other methods have spin only where it found one. Free molecules and solids were relaxed in rev-vdW-DF2 too, in cells and meshes of their own, and each method has one cutoff for them and the slab. Atoms count as bonded within 1.22 times the sum of their covalent radii plus 0.1 Å, and hollows of different stacking aren't told apart. Wavenumbers are with the slab held still, so by the reduced mass the stretch of a bond to one of its atoms is too low, by up to about half where that atom is much the lighter.", "search": "The learned potential PET-MAD relaxed 64 starts, which were made by docking it at random sites. It then tried 32 changes to the lowest. Another learned potential relaxed 96 more starts. DFT relaxed 5 of the proposed structures.", "known_errors": ["Against 9 binding energies of H, O and small molecules on Ru, Rh and Ir, derived from measurements, the mean absolute error was 0.33 eV (29% of the mean size) in rev-vdW-DF2, 0.49 (43%) in r²SCAN+rVV10, 0.33 (29%) in optB88-vdW and 0.29 (25%) in RPBE. In rev-vdW-DF2, all of them were too strong. RPBE's error is mostly that of NH₃ and two alkanes, which it binds too weakly or not at all. In rev-vdW-DF2, 7 differences between them of over 0.2 eV (0.61 on average) were 25% off, and 100% had the right sign. So rev-vdW-DF2 missed our pass mark (0.2 eV and 25%, with differences under 50% off and 85% right in sign). Trends between faces are barely tested. No measured case had a halogen, a precursor or a large ligand, or was on Mo or a compound.", "A random 75 early fragments were searched again, about three times as hard and from another seed. In rev-vdW-DF2 that found a state over 0.1 eV lower (3% of a mean formation energy) in 6 of them, by at most 0.8 eV. The larger ones among them had had about 50 to 65 starts on PET-MAD, where later ones have 112."], "first_starts_that_became_something_else_on_PET-MAD": {"CH3C(O)CHCCH2* + O*": 1}, "formation_energy_eV": {"reaction": "5 CH4(g) + 2 H2O(g) → CH3C(O)CHC(CH2)O* + 9 H2(g)", "rev-vdW-DF2": 3.63, "r²SCAN+rVV10": 3.92, "optB88-vdW": 3.6, "RPBE": 6.33, "range": "2.73 eV, 62% of their mean size (0.32 eV without RPBE)", "signs": "agree"}, "in_rev-vdW-DF2": {"bonded": "C to 1 Ru (×2); O to 1 Ru (×2)", "bonds_to_the_slab_Å": {"C1–Ru(s)": [2.18], "O5–Ru(s)": [2.06], "C6–Ru(s)": [2.19], "O13–Ru(s)": [2.07]}, "own_bonds_Å": {"C1–C4": 1.44, "C4–O5": 1.33, "C4–C6": 1.47, "C6–C8": 1.44, "C8–C9": 1.5, "C8–O13": 1.31}, "bader_charge_e": -0.91, "bader_charges_e": {"C1": -0.16, "C4": 0.6, "O5": -1.05, "C6": -0.14, "C8": 0.67, "C9": -0.02, "O13": -1.08}, "work_function_eV": {"clean": 5.3, "with_it": 4.62}, "d_band_centre_of_the_bonded_atoms_when_clean_eV": -1.46, "largest_move_of_a_slab_atom_Å": 0.06, "wavenumbers_cm-1": "96 108 121 135 237 264 304 326 338 370 390 421 489 544 580 622 715 790 853 905 913 955 973 989 1124 1234 1273 1297 1335 1368 1386 1397 1446 2492 2946 2993 3047 3056 3092", "poses_and_their_eV_above_it_on_the_structures_mesh": [["C to 1 Ru (×2); O to 1 Ru (×2)", 0.0], ["C to 1 Ru (×2); O to 1 Ru (×2)", 0.11], ["C to 1 Ru (×4); O to 2 Ru (×2)", 0.33], ["C to 1 Ru (×4); O to 1 Ru (×2)", 0.39]], "structure_Å": "C1 0.00 0.00 2.18; H2 0.78 -0.70 2.51; H3 0.06 1.00 2.62; C4 -1.31 -0.60 2.11; O5 -1.43 -1.92 2.07; C6 -2.57 0.16 2.20; H7 -3.40 -0.41 2.62; C8 -2.68 1.59 2.24; C9 -3.95 2.21 2.73; H10 -4.74 1.48 2.95; H11 -4.38 3.00 2.03; H12 -3.73 2.82 3.62; O13 -1.67 2.41 2.08; Ru(s) -0.07 0.21 0.01; Ru(s) -1.48 -2.14 0.03; Ru(s) -2.85 0.23 0.02; Ru(s) -1.47 2.58 0.03"}, "run_times": ["a search for a fragment's poses with the learned potential PET-MAD (77 atoms): 224 s on 16 vCPUs (AMD EPYC).", "relaxations with a learned potential, and not DFT (77 atoms): 18 s on one shared H100.", "rev-vdW-DF2 relaxation of a slab, 6 runs (64 to 77 atoms): 29 to 224 s each on 16 vCPUs (AMD EPYC, Intel Xeon).", "rev-vdW-DF2 single point on a slab, with a search for lower electronic states, 3 runs (64 to 77 atoms): 18 to 319 s each on 16 vCPUs (AMD EPYC).", "r²SCAN+rVV10 single point on a slab, with a search for lower electronic states, 2 runs (64 to 77 atoms): 115 to 146 s each on 16 vCPUs (AMD EPYC).", "optB88-vdW single point on a slab, with a search for lower electronic states, 2 runs (64 to 77 atoms): 35 to 86 s each on 16 vCPUs (AMD EPYC).", "RPBE single point on a slab, with a search for lower electronic states, 2 runs (64 to 77 atoms): 31 to 37 s each on 16 vCPUs (AMD EPYC).", "rev-vdW-DF2 force constants of an adsorbate by finite differences in the DFT code, 3 runs (77 atoms): 352 to 439 s each on 16 vCPUs (AMD EPYC)."]}